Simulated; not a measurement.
{"formula": "CsPdPaSe3", "space_group": "P2_1/m", "property": "magnetic ground state among collinear orders", "method": {"name": "r²SCAN+rVV10", "program": "dft", "known_error": "On compounds of Ce, Yb and the actinides in our tests, it told rightly whether a magnet has a net moment or is an antiferromagnet in 29 of 41, and gave moments to 30 of 43 that have no magnetic order. Its competing phases and elements may have used any of our builds. Put on one zero, their energies agreed within 0.13 meV per atom in nine of ten, but about one magnetic run in fifty ended in another state."}, "notes": ["The moments are spins alone, and a site's is that within a sphere whose radius is about 0.4 of its atom's shortest bond.", "The values with spin–orbit coupling rest on a further run, with no atom moved and the spins started along c. All the others leave it out.", "The polarisation is averaged over about 0.1 eV.", "Few compounds of Pa have been made, so a missing competing phase is likelier than usual."], "caution": "Some of these results are doubtful; see the notes after them.", "structure": {"cell": {"a": 9.259, "b": 4.135, "c": 10.215, "beta": 114.48}, "sites": [["Cs", "2e", 0.2362, 0.25, 0.269], ["Pd", "2e", 0.0923, 0.25, 0.6132], ["Pa", "2e", 0.7006, 0.25, 0.1701], ["Se", "2e", 0.1148, 0.25, 0.8712], ["Se", "2e", 0.53, 0.25, 0.8599], ["Se", "2e", 0.7811, 0.25, 0.4559]], "relaxed_in": "r²SCAN+rVV10", "starting_structure": "a calculated one from the Alexandria database"}, "values": {"magnetic_order": "ferromagnetic", "kind_of_order_is_decided_in_this_method": false, "net_moment_μB_per_formula_unit": 0.08, "magnetisation_T": 0.005, "site_moments_μB": {"Pa": 0.11}, "spin_polarisation_at_fermi_level_percent": 72, "with_spin_orbit": {"sizes_of_spin_moments_μB": {"Pa": 0.11}, "net_spin_moment_μB_per_formula_unit": 0.1}, "without_it_on_the_same_k_points": {"sizes_of_spin_moments_μB": {"Pa": 0.16}, "net_spin_moment_μB_per_formula_unit": 0.14}, "list_of_orders": [{"order": "parallel spins", "energy_meV_per_magnetic_atom": 0}, {"order": "no moments", "energy_meV_per_magnetic_atom": 4.1}]}, "ground_state": {"method": "r²SCAN+rVV10", "program": "dft", "energy_above_hull_meV_per_atom": 30}, "notes_on_the_results": {"notes": ["By their coarse meshes of k-points, the list's energies can be several meV off.", "The magnetic order is undecided, since the lowest states are too close to rank with confidence. The values are for one of them. DFT often gives a metal weak moments that the real one lacks, so this one's may not be real.", "No state is clearly lower than this one, of those found from seven collinear starts. The list's distances and energies, per Pa, are from rougher runs with fewer k-points, on the structure relaxed from parallel spins. With the full k-points, and relaxed only where that promised a gain, the best other state lies 3.0 meV per Pa higher. One rougher run, whose opposed spins are slight within the atomic spheres, ended 0.1 meV per Pa above parallel spins, and isn't counted among the other states.", "It isn't a half-metal: the minority spin has a gap of 0.06 eV, but the Fermi level lies 0.12 eV below it. r²SCAN puts the filled 5f levels of protactinium too high and the empty ones too low, which can close a gap, and then makes its magnetic order and spin polarisation unreliable.", "Spin–orbit coupling takes the ground state's density of states at the Fermi level from 0.40 to 0.52 per eV per atom."]}}